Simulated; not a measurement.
{"formula": "Gd2CoSi2", "space_group": "C2/m", "property": "relaxed structure and formation energy", "method": {"name": "r²SCAN", "program": "dft", "known_error": "On magnetic metals in our tests, it missed measured formation enthalpies by 0.08 eV per atom and volumes by 2% on average. Its competing phases and elements may have used one too. Put on one zero, their energies agreed within 0.13 meV per atom in nine of ten, but about one magnetic run in fifty ended in another state."}, "notes": ["A learned potential took the relaxation's first steps, and DFT finished it. No distortion of lower symmetry was looked for, except any that an order of spins or orbitals brings, so the crystal may be unstable against one.", "The hull is built from a list of measured and predicted phases of these elements, in the same method. Most of those were relaxed by a learned potential and then loosely by DFT, which in a few left the potential's cell as it was.", "In our tests the cohesive energies of 22 transition metals missed by 0.4 eV per atom on average, and a compound carries its elements' errors in proportion.", "The states at the Fermi level are averaged over about 0.1 eV.", "A label such as Gd1 counts that element's sites, in the structure's order.", "Our list of phases has no other structure of this formula, so none was compared.", "r²SCAN puts the magnetic metals Cr, Fe and Co too low in energy beside many of their compounds, so one that has been made can seem unstable, most of all where that element is among its competing phases. In our tests, the formation energies of CoSb, Co₂P, Zr₂Co, HfCo₂, FeGe, FeSi and Cr₃Si lay about 0.1 to 0.2 eV per atom above measured ones, but those of Pt's alloys with Cr or Fe (CrPt₃, FePt, FePt₃ and Fe₃Pt) lay about as far below.", "r²SCAN can give a metal moments that are too large, or that the real one lacks, and can choose the wrong order."], "structure": {"cell": {"a": 10.513, "b": 4.173, "c": 10.127, "beta": 119.47}, "sites": [["Gd", "4i", 0.0001, 0, 0.1737], ["Gd", "4i", 0.1891, 0, 0.6005], ["Co", "4i", 0.2728, 0, 0.1237], ["Si", "4i", 0.3458, 0, 0.9356], ["Si", "4i", 0.5017, 0, 0.6267]], "relaxed_in": "r²SCAN", "before_relaxation": {"source": "a measured one from the Crystallography Open Database", "space_group": "C2/m", "cell": {"a": 10.561, "b": 4.162, "c": 10.077, "beta": 119.1}, "sites": [["Gd", "4i", 0.0007, 0, 0.1734], ["Gd", "4i", 0.1885, 0, 0.6051], ["Co", "4i", 0.2726, 0, 0.123], ["Si", "4i", 0.3495, 0, 0.9349], ["Si", "4i", 0.497, 0, 0.6247]]}}, "values": {"formation_energy_eV_per_atom": -0.718, "energy_above_hull_meV_per_atom": 33, "cohesive_energy_eV_per_atom": 5.14, "band_gap_eV": 0.0, "states_at_fermi_level_per_eV_per_atom": 0.58, "unenhanced_sommerfeld_coefficient_mJ_per_K2_per_mol_of_atoms": 1.37, "density_g_per_cm3": 7.38, "volume_Å3_per_atom": 19.34, "magnetic_order": "ferrimagnetic", "kind_of_order_is_decided_in_this_method": true, "net_moment_μB_per_formula_unit": 13.97, "dimensions_of_bonding": 3, "is_polar": false, "nearest_neighbours_Å": {"Co–Si": 2.35, "Gd–Si": 2.91}, "neighbours": {"Gd1": "7 Si at 2.91 to 3.24 Å, 4 Co (1 at 2.97, 2 at 3.02 and 1 at 3.15 Å) and 5 Gd at 3.52 to 3.77 Å", "Gd2": "6 Si at 2.95 to 3.16 Å, 2 Co at 3.35 Å and 7 Gd at 3.46 to 3.77 Å", "Co": "4 Si (2 at 2.35, 1 at 2.38 and 1 at 2.47 Å), 6 Gd at 2.97 to 3.35 Å and 2 Co at 3.11 Å", "Si1": "3 Co (2 at 2.35 and 1 at 2.38 Å), 1 Si at 2.84 Å and 6 Gd at 2.95 to 3.24 Å", "Si2": "1 Co at 2.47 Å, 1 Si at 2.55 Å (Co–Si–Si 124°) and 7 Gd at 2.91 to 3.16 Å"}, "lowest_mixture_of_other_formulas": [{"formula": "Gd5Si4", "space_group": "Pnma", "share_of_atoms": 0.45, "formation_energy_eV_per_atom": -0.817, "structure_is_from": "the Materials Project"}, {"formula": "GdCoSi", "space_group": "P4/nmm", "share_of_atoms": 0.3, "formation_energy_eV_per_atom": -0.672, "structure_is_from": "the Materials Project"}, {"formula": "GdCo2Si2", "space_group": "I4/mmm", "share_of_atoms": 0.25, "formation_energy_eV_per_atom": -0.726, "structure_is_from": "the Materials Project"}], "energy_above_that_mixture_meV_per_atom": 33}, "measured": ["Measured at an unlisted temperature: a = 10.561 Å, b = 4.162 Å, c = 10.077 Å and β = 119.10° (Merlo, Journal of Alloys and Compounds 372, 30, 2004; COD 1532881). The relaxed volume is 0.1% smaller. In the measured cell, the relaxed fractional coordinates put every atom within 0.05 Å of its measured place.", "Measured: volume 19.35 Å³/atom (diffraction)."], "notes_on_the_results": {"notes": ["The formation energy is relative to ferromagnetic hcp Gd, ferromagnetic fcc Co (lower in r²SCAN than its usual form) and diamond Si.", "The relaxed crystal is itself among the listed phases, one from the Materials Project, and the Materials Project or the COD lists a sample in its space group."]}, "run_times": {"relaxation_and_ground_state": ["r²SCAN single point (10 atoms, 72 k-points, spin-polarised): 23 s on 4 vCPUs (AMD EPYC).", "r²SCAN single point, 49 runs (spin-polarised): from 12 s (10 atoms, 288 k-points, light settings) to 49 s (20 atoms, 150 k-points, light settings) on 16 vCPUs (AMD EPYC), summing to 20 min.", "r²SCAN relaxation, 4 runs (spin-polarised): from 29 s (10 atoms, 225 k-points, 7 steps) to 48 s (20 atoms, 120 k-points, 6 steps) on 16 vCPUs (AMD EPYC), summing to 2.5 min.", "r²SCAN single point, 2 runs (10 atoms, 288 k-points, spin-polarised, light settings): 3.5 to 4.1 min each on 16 vCPUs (AMD EPYC).", "r²SCAN single point with band energies (10 atoms, 576 k-points, bands at 386 k-points, spin-polarised): 49 s on 16 vCPUs (AMD EPYC).", "Together these used 8.4 vCPU-hours."]}}